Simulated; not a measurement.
{"formula": "Rb2PtF6", "space_group": "P-3m1", "property": "Seebeck coefficient against doping and temperature", "of": {"carriers": "holes"}, "method": {"name": "Boltzmann equation at a constant relaxation time, on r²SCAN's bands with spin–orbit coupling", "program": "The DFT code and BoltzTraP2 26.3.1", "known_error": "In our only tests with gaps over 1 eV in r²SCAN, on three oxides and TiCoSb, whose gaps reach 2.2 eV, it fell short of all 14 measured coefficients, typically by a third."}, "notes": ["BoltzTraP2 interpolated the bands from 51 k-points that symmetry leaves distinct, and misses further points near the edges by about 1 meV.", "Each mass is that of one parabolic band with as many holes and the same conductivity or Seebeck coefficient.", "While one sign of carrier conducts, the coefficient depends on how the relaxation time changes with energy, and not on its length. The second set of values has scattering in proportion to the density of states, which in doped crystals missed measurements by more, nearly always falling short, and sometimes had the wrong sign.", "Doping only moves the Fermi level in the static crystal's bands, which is crude at 10²¹ per cm³. Phonon drag and polarons are left out, and whether the crystal can be so doped or so heated isn't calculated.", "The remaining notes are on the crystal's structure and ground state.", "In our tests on compounds of Rh, Ir, Pd, Pt or Au with oxygen or a halogen, the gap in r²SCAN was typically 30 to 50% narrower than HSE06's, which may itself be too wide.", "With spin–orbit coupling a gap in r²SCAN is usually too narrow, so it needn't be nearer the real one than the gap without."], "caution": "Some of these results are doubtful; see the notes after them.", "values": {"net_doping_per_cm3": [1e+18, 1e+19, 1e+20, 1e+21], "seebeck_coefficient_microvolt_per_K": {"300 K": [842, 643, 444, 241], "600 K": [834, 636, 437, 233], "900 K": [831, 633, 434, 230]}, "seebeck_coefficient_with_scattering_by_density_of_states_microvolt_per_K": {"300 K": [866, 668, 469, 266], "600 K": [849, 650, 451, 247], "900 K": [842, 643, 444, 240]}, "seebeck_coefficient_by_axis_microvolt_per_K": {"a": {"300 K": [843, 644, 445, 242], "600 K": [835, 636, 437, 233], "900 K": [831, 633, 434, 229]}, "c": {"300 K": [789, 591, 392, 187], "600 K": [805, 607, 408, 204], "900 K": [830, 641, 442, 243]}}, "conductivity_over_relaxation_time_1e18_per_ohm_m_s": {"300 K": [0.00047, 0.0047, 0.047, 0.46], "600 K": [0.00029, 0.0029, 0.029, 0.28], "900 K": [0.00021, 0.0021, 0.021, 0.2]}, "conductivity_over_relaxation_time_by_axis_1e18_per_ohm_m_s": {"a": {"300 K": [0.0007, 0.007, 0.07, 0.67], "600 K": [0.00044, 0.0044, 0.043, 0.41], "900 K": [0.00031, 0.0031, 0.031, 0.29]}, "c": {"300 K": [2.3e-05, 0.00023, 0.0023, 0.02], "600 K": [1e-05, 0.0001, 0.001, 0.0094], "900 K": [6.9e-06, 6.9e-05, 0.00069, 0.0064]}}, "fermi_level_below_the_valence_band_top_eV": {"300 K": [-0.23, -0.17, -0.11, -0.05], "600 K": [-0.47, -0.35, -0.23, -0.11], "900 K": [-0.72, -0.54, -0.36, -0.17]}, "conductivity_mass_in_electron_masses": {"300 K": [60, 60, 60, 62], "600 K": [96, 96, 96, 100], "900 K": [130, 130, 130, 140]}, "seebeck_mass_in_electron_masses": {"300 K": [15, 15, 15, 14], "600 K": [7.0, 7.0, 6.9, 6.3], "900 K": [4.5, 4.6, 4.5, 4.1]}, "highest_power_factor_over_relaxation_time_1e10_W_per_m_K2_s": {"300 K": 2.6, "600 K": 1.5, "900 K": 1.0}, "doping_at_that_power_factor_per_cm3": {"300 K": 1e+21, "600 K": 1e+21, "900 K": 1e+21}, "seebeck_coefficient_at_that_power_factor_microvolt_per_K": {"300 K": 241, "600 K": 233, "900 K": 230}, "gap_of_these_bands_eV": 3.02}, "structure": {"cell": {"a": 5.95, "c": 4.769}, "sites": [["Rb", "2d", "1/3", "2/3", 0.2891], ["Pt", "1a", 0, 0, 0], ["F", "6i", 0.1589, 0.8411, 0.7785]], "relaxed_in": "r²SCAN", "starting_structure": "a calculated one from the Materials Project"}, "ground_state": {"method": "r²SCAN", "program": "dft", "energy_above_hull_meV_per_atom": 0, "magnetic_order": "none"}, "notes_on_the_results": {"notes": ["The holes are so heavy that they may hop rather than move in bands, which the calculation assumes.", "The bands have a gap of 3.02 eV, against a gap of 3.24 eV without spin–orbit coupling.", "Within 0.3 eV of their top, the valence bands have maxima at H (one valley). Valleys with a barrier of under 15 meV between them count as one.", "The values without an axis are for grains of all orientations side by side. It can conduct under 5% as well along c as it does at best, so the coefficient there is of little use.", "The highest power factor is sought among the dopings of 10¹⁷ to 10²¹ per cm³ that give the coefficient the carriers' own sign, and leave the Fermi level within 0.5 eV of the gap. At 300, 600 and 900 K it is still rising at one of those limits."]}, "run_times": {"this_property": ["r²SCAN+SOC single point with band energies, 2 runs (9 atoms, 80 k-points): 9 s (bands at 51 k-points) and 11 s (bands at 36 k-points) on 16 vCPUs (AMD EPYC).", "BoltzTraP2, band interpolation and Boltzmann transport (9 atoms, 5 bands, 51 irreducible k-points): 5 s on 4 vCPUs (Intel Xeon).", "BoltzTraP2, band interpolation and search for valleys (9 atoms, 5 bands, 51 irreducible k-points): 2 s on 4 vCPUs (Intel Xeon).", "Together these used 5.8 vCPU-minutes."]}}